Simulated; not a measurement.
{"material": "amorphous SiO₂/largely crystalline HfO₂ with an oxide layer of 50% B and 50% La", "family": "dipole layers between amorphous silica and largely crystalline hafnia", "design": {"dopant": "B", "codopant": "La", "share": 50}, "added_cations_1e14_per_cm2": {"B": 3.63, "La": 3.63}, "method": "Learned potentials made this structure. NEP89 quenched the two films, and PET-MAD relaxed them, and then, with every mass set to 25 u, melted the middle of the stack at 5000 K, held it at 3200 K for 4.5 ps, cooled it to 1400 K in 9 ps and then to 100 K, and relaxed it. r²SCAN at 500 eV (PAW, Γ point, dipole correction) then relaxed it for up to 12 steps, towards 0.12 eV/Å. Atoms tagged 0 stayed where the potentials put them, and those tagged 2 moved as one body. The undoped stacks' and crystalline oxides' values were calculated beforehand in the DFT code, with the same PAW files. A threshold shift is the vacuum step of a blank, which is the same stack with a layer of HfO₂, less this stack's.", "check_against_measurements": "This method missed its check: for six elements, differences between mean shifts were 0.32 V off, where 0.25 was allowed and predicting no change gives 0.44. That supports a large change's direction, and not its size. The other quantities are unchecked.", "limits": "There is no silicon channel, gate metal or fixed charge, and the layer was put at the interface by hand. The potentials have no explicit long-range electrostatics. PET-MAD's energies favour large dipoles more than r²SCAN's do, so it probably exaggerates differences between layers. The slab's free faces can set its gap. The melt's height is fixed by an assumed volume for each oxide, which the added thickness mostly repeats.", "note": "This is one small glass. Its step scatters from glass to glass by 0.6 to 1.2 V, depending on the layer, so only the mean of many is a prediction. A state's shares are as the DFT code divides it among the atoms, and another division would give other shares.", "zero_of_the_shifts": "The blank only adds HfO₂ to HfO₂, which should shift nothing, yet its vacuum step lies 0.26 ± 0.05 V from that of the stack with no layer, for an unknown cause. So the zero of these shifts is unsure by about that much, and those from the blank were mostly more negative than the measured ones.", "threshold_shift_of_all_cells_V": {"mean": -0.439, "standard_error": 0.071, "cells": 127, "mean_from_the_stack_with_no_layer": -0.179}, "r2SCAN": {"vacuum_step_hafnia_less_silica_eV": -1.002, "slab_gap_eV": 4.228, "highest_filled_state_shares": {"Si": 0.0, "O": 0.92, "Hf": 0.03, "La": 0.04, "B": 0.0}, "lowest_empty_state_shares": {"Si": 0.01, "O": 0.39, "Hf": 0.04, "La": 0.53, "B": 0.01}, "threshold_shift_V": -0.478, "largest_force_left_eV_per_angstrom": 0.105, "dopants": {"B": {"effective_coordination_number": 2.93, "oxygen_bond_angstrom": 1.371, "share_of_its_oxygens_on_Si": 0.27, "share_of_its_oxygens_on_Hf": 0.64}, "La": {"effective_coordination_number": 4.46, "oxygen_bond_angstrom": 2.369, "share_of_its_oxygens_on_Si": 0.4, "share_of_its_oxygens_on_Hf": 0.6}}, "Si_O_Si_bridges": 43, "oxygens_on_one_Si": 10, "O_O_bonds": 0}, "structure_from_the_learned_potentials": {"cell_angstrom": [10.5, 10.5, 29.0], "elements": "Si O Si O O O O O O Si O O Si O O O Si O O O Si O O O Si O O O O O Si O Si Si Si Si Si Si O O O O O Si Si O O O Si O O Si O Si Si O O Si O Si O O O O Si O O O O O Si O O Hf O O O O O O O O Hf Hf O Hf O O Hf O O O O O O O O O Hf Hf Hf Hf Hf Hf Hf O Hf O O O O O Hf Hf Hf Hf O O O Hf O O O Hf O O O Hf O O O O O Hf Hf O O O O Hf O Hf O O O O La La O B B O La O O La O B O O O O O B", "tags": "00101001100001000111111100000101000011100011011011010110011001000110111021122122111211212121211222121211122111121121221122221122221212211212122111111111111111111111", "positions_angstrom": [[4.132, 8.754, 5.874], [2.688, 8.373, 5.173], [8.574, 9.769, 12.79], [7.721, 10.191, 6.236], [8.828, 8.412, 11.942], [3.812, 10.216, 6.482], [1.936, 1.716, 5.993], [3.886, 3.064, 10.056], [2.256, 8.196, 12.126], [5.612, 3.394, 6.586], [0.353, 2.418, 8.083], [10.269, 0.332, 6.589], [8.254, 7.881, 8.41], [9.446, 2.621, 10.274], [8.756, 3.938, 7.845], [3.432, 5.638, 8.293], [9.342, 2.672, 8.676], [1.545, 1.669, 10.452], [4.673, 9.089, 11.994], [6.357, 2.287, 10.699], [3.704, 7.894, 11.432], [5.8, 4.787, 10.597], [7.796, 0.382, 11.9], [1.338, 6.438, 9.913], [0.407, 1.832, 6.544], [3.043, 1.366, 8.262], [9.001, 9.326, 8.393], [4.945, 4.82, 6.163], [0.233, 7.231, 5.494], [9.446, 5.969, 11.013], [9.237, 6.753, 5.933], [3.481, 7.852, 9.82], [8.638, 3.799, 6.218], [2.546, 6.866, 8.918], [3.883, 5.871, 6.738], [1.753, 7.31, 6.02], [0.531, 5.637, 11.05], [6.795, 1.668, 12.162], [3.818, 0.565, 10.664], [9.83, 2.774, 5.717], [2.514, 5.866, 5.842], [5.71, 3.415, 8.191], [0.921, 4.108, 10.776], [0.482, 6.241, 14.056], [7.04, 8.724, 6.017], [7.434, 2.569, 13.313], [10.175, 10.411, 13.011], [8.46, 1.379, 8.198], [5.472, 3.392, 9.84], [0.115, 2.266, 12.578], [4.424, 7.41, 6.763], [8.263, 7.042, 11.285], [5.634, 8.903, 5.212], [5.67, 5.549, 12.051], [0.391, 2.629, 11.034], [9.16, 6.843, 7.556], [8.917, 5.226, 5.505], [3.04, 1.702, 9.827], [7.719, 7.405, 9.824], [3.354, 1.25, 6.694], [6.888, 8.104, 7.538], [0.943, 5.834, 12.576], [7.098, 3.296, 5.921], [4.581, 2.198, 6.182], [8.854, 0.055, 7.348], [2.882, 0.17, 13.198], [5.387, 0.979, 12.831], [1.863, 7.658, 7.64], [7.068, 6.447, 12.198], [5.462, 4.707, 13.383], [4.141, 0.125, 12.172], [8.114, 7.74, 5.27], [9.228, 1.578, 23.773], [6.935, 4.858, 18.381], [6.578, 8.449, 16.335], [6.419, 1.575, 23.823], [9.229, 5.08, 23.771], [8.611, 7.349, 17.874], [1.489, 3.326, 22.012], [3.984, 8.576, 23.774], [8.047, 8.578, 20.15], [0.113, 1.477, 19.805], [1.599, 8.316, 18.711], [0.023, 10.325, 23.4], [10.074, 1.543, 14.759], [4.621, 6.72, 19.827], [3.979, 1.583, 23.769], [5.448, 1.516, 19.807], [7.856, 1.577, 22.3], [5.609, 3.345, 18.008], [4.02, 6.826, 21.814], [2.816, 8.75, 20.247], [9.235, 8.578, 23.774], [5.348, 8.675, 19.833], [0.69, 6.385, 19.103], [3.976, 5.08, 23.775], [6.418, 5.076, 23.824], [4.014, 3.333, 21.814], [6.81, 8.682, 18.37], [5.273, 6.827, 23.4], [1.479, 9.213, 13.556], [2.608, 5.078, 22.298], [9.526, 3.084, 19.677], [9.389, 6.979, 19.691], [9.508, 10.341, 19.664], [6.739, 3.327, 22.011], [0.026, 6.827, 23.396], [3.004, 5.01, 20.016], [2.985, 1.562, 20.228], [8.439, 5.079, 19.923], [8.294, 3.15, 18.044], [9.265, 3.326, 21.817], [2.204, 5.315, 18.095], [4.235, 3.197, 19.714], [7.856, 5.077, 22.3], [6.816, 1.528, 18.28], [9.268, 10.325, 21.816], [1.169, 5.077, 23.821], [5.51, 10.377, 17.879], [4.118, 10.387, 19.648], [1.169, 1.576, 23.827], [6.425, 8.578, 23.826], [6.742, 10.326, 22.008], [5.268, 3.327, 23.398], [9.808, 5.362, 14.735], [8.088, 1.62, 20.121], [6.744, 6.828, 22.013], [5.276, 10.325, 23.398], [1.492, 10.327, 22.012], [4.019, 10.324, 21.817], [2.684, 10.19, 18.078], [9.269, 6.828, 21.814], [3.282, 7.036, 18.433], [2.611, 8.578, 22.3], [2.605, 1.577, 22.301], [6.136, 6.713, 18.429], [6.757, 1.709, 16.155], [1.495, 6.829, 22.006], [2.868, 3.165, 18.122], [0.019, 3.326, 23.4], [0.083, 8.637, 20.033], [7.861, 8.577, 22.301], [1.176, 8.575, 23.823], [5.573, 4.866, 19.995], [2.384, 8.653, 15.229], [7.108, 5.058, 16.299], [8.337, 7.236, 15.564], [5.887, 10.296, 15.35], [0.633, 3.7, 18.304], [1.467, 0.28, 17.784], [1.58, 2.725, 17.991], [1.379, 7.216, 16.886], [5.016, 4.125, 15.545], [0.401, 9.934, 17.937], [8.098, 10.373, 18.186], [8.55, 3.176, 15.281], [1.266, 1.561, 17.365], [10.278, 1.302, 13.488], [10.458, 7.82, 14.107], [3.452, 5.108, 16.566], [7.845, 9.464, 14.183], [4.383, 6.533, 11.91], [1.928, 6.35, 14.794], [1.946, 7.416, 15.68]]}, "structure_after_r2SCAN": {"cell_angstrom": [10.5, 10.5, 29.0], "elements": "Si O Si O O O O O O Si O O Si O O O Si O O O Si O O O Si O O O O O Si O Si Si Si Si Si Si O O O O O Si Si O O O Si O O Si O Si Si O O Si O Si O O O O Si O O O O O Si O O Hf O O O O O O O O Hf Hf O Hf O O Hf O O O O O O O O O Hf Hf Hf Hf Hf Hf Hf O Hf O O O O O Hf Hf Hf Hf O O O Hf O O O Hf O O O Hf O O O O O Hf Hf O O O O Hf O Hf O O O O La La O B B O La O O La O B O O O O O B", "tags": "00101001100001000111111100000101000011100011011011010110011001000110111021122122111211212121211222121211122111121121221122221122221212211212122111111111111111111111", "positions_angstrom": [[4.132, 8.754, 5.874], [2.688, 8.373, 5.173], [8.808, 9.797, 12.566], [7.721, 10.191, 6.236], [9.049, 8.374, 11.83], [3.812, 10.216, 6.482], [1.936, 1.716, 5.993], [3.974, 3.041, 10.102], [2.41, 8.217, 12.056], [5.612, 3.394, 6.586], [0.353, 2.418, 8.083], [10.269, 0.332, 6.589], [8.254, 7.881, 8.41], [9.51, 2.616, 10.27], [8.756, 3.938, 7.845], [3.432, 5.638, 8.293], [9.342, 2.672, 8.676], [1.639, 1.644, 10.471], [4.862, 9.044, 11.853], [6.515, 2.281, 10.563], [3.845, 7.862, 11.368], [5.923, 4.782, 10.564], [8.009, 0.332, 11.608], [1.32, 6.485, 9.882], [0.407, 1.832, 6.544], [3.043, 1.366, 8.262], [9.001, 9.326, 8.393], [4.945, 4.82, 6.163], [0.233, 7.231, 5.494], [9.535, 5.883, 11.087], [9.237, 6.753, 5.933], [3.554, 7.814, 9.771], [8.638, 3.799, 6.218], [2.546, 6.866, 8.918], [3.883, 5.871, 6.738], [1.753, 7.31, 6.02], [0.629, 5.61, 11.03], [7.031, 1.614, 11.967], [3.963, 0.516, 10.549], [9.83, 2.774, 5.717], [2.514, 5.866, 5.842], [5.71, 3.415, 8.191], [1.016, 4.103, 10.666], [0.767, 6.301, 13.968], [7.04, 8.724, 6.017], [7.711, 2.464, 13.126], [10.373, 10.466, 12.808], [8.46, 1.379, 8.198], [5.548, 3.391, 9.828], [0.222, 2.361, 12.558], [4.424, 7.41, 6.763], [8.386, 7.005, 11.266], [5.634, 8.903, 5.212], [5.805, 5.535, 12.021], [0.481, 2.637, 10.987], [9.16, 6.843, 7.556], [8.917, 5.226, 5.505], [3.127, 1.686, 9.825], [7.792, 7.336, 9.818], [3.354, 1.25, 6.694], [6.888, 8.104, 7.538], [1.193, 5.81, 12.504], [7.098, 3.296, 5.921], [4.581, 2.198, 6.182], [8.854, 0.055, 7.348], [3.147, 0.216, 13.09], [5.651, 0.911, 12.654], [1.863, 7.658, 7.64], [7.183, 6.464, 12.198], [5.657, 4.658, 13.329], [4.372, 0.086, 12.039], [8.114, 7.74, 5.27], [9.796, 1.974, 23.585], [7.465, 5.207, 18.211], [6.981, 8.773, 16.239], [6.987, 1.971, 23.635], [9.797, 5.476, 23.582], [9.14, 7.666, 17.67], [2.057, 3.723, 21.823], [4.552, 8.972, 23.586], [8.598, 8.96, 19.966], [0.662, 1.862, 19.58], [2.13, 8.711, 18.534], [0.591, 10.721, 23.211], [10.258, 1.468, 14.684], [5.194, 7.077, 19.66], [4.547, 1.979, 23.581], [5.993, 1.889, 19.679], [8.425, 1.973, 22.112], [6.134, 3.683, 17.888], [4.588, 7.222, 21.626], [3.31, 9.224, 20.061], [9.803, 8.974, 23.585], [5.878, 9.042, 19.681], [1.238, 6.755, 19.031], [4.544, 5.476, 23.586], [6.986, 5.472, 23.636], [4.582, 3.73, 21.626], [7.336, 9.059, 18.234], [5.841, 7.223, 23.212], [1.711, 9.323, 13.438], [3.176, 5.474, 22.11], [10.074, 3.468, 19.472], [9.923, 7.348, 19.498], [10.057, 10.733, 19.465], [7.307, 3.723, 21.822], [0.594, 7.223, 23.207], [3.556, 5.369, 19.85], [3.512, 1.959, 20.012], [8.984, 5.444, 19.742], [8.822, 3.511, 17.848], [9.833, 3.722, 21.628], [2.72, 5.722, 17.962], [4.77, 3.572, 19.535], [8.424, 5.473, 22.111], [7.337, 1.885, 18.149], [9.836, 10.721, 21.628], [1.738, 5.474, 23.633], [6.037, 10.746, 17.756], [4.65, 10.766, 19.462], [1.737, 1.972, 23.639], [6.994, 8.974, 23.637], [7.311, 10.722, 21.819], [5.837, 3.723, 23.209], [10.06, 5.451, 14.615], [8.646, 2.01, 19.932], [7.312, 7.224, 21.825], [5.844, 10.721, 23.21], [2.06, 10.723, 21.823], [4.587, 10.72, 21.628], [3.246, 10.578, 17.83], [9.837, 7.224, 21.625], [3.805, 7.451, 18.349], [3.18, 8.974, 22.112], [3.173, 1.974, 22.112], [6.721, 7.076, 18.308], [7.133, 2.064, 16.024], [2.063, 7.225, 21.817], [3.448, 3.563, 17.841], [0.587, 3.722, 23.212], [0.606, 9.027, 19.821], [8.429, 8.973, 22.113], [1.744, 8.972, 23.634], [6.132, 5.218, 19.832], [2.743, 8.666, 14.977], [7.479, 5.329, 16.12], [8.609, 7.416, 15.4], [6.333, 10.599, 15.215], [1.204, 4.063, 18.13], [2.024, 0.669, 17.553], [2.152, 3.113, 17.76], [1.876, 7.428, 16.805], [5.308, 4.273, 15.57], [0.955, 10.33, 17.724], [8.627, 10.743, 18.005], [8.873, 3.342, 15.007], [1.841, 1.953, 17.119], [10.434, 1.312, 13.398], [10.767, 7.878, 14.002], [4.055, 5.683, 16.493], [8.096, 9.558, 13.972], [4.501, 6.499, 11.874], [2.175, 6.326, 14.768], [2.341, 7.477, 15.54]]}, "run_times": ["melt and quench of 2 cells with the learned potential PET-MAD, 64 runs (164 atoms): 2,577 to 6,967 s each on 4 vCPUs (AMD EPYC, Intel Xeon).", "r²SCAN relaxation, 128 runs (164 atoms): 108 to 1,309 s each on 16 vCPUs (AMD EPYC, Intel Xeon).", "HSE06 single point, 4 runs (164 atoms): 462 to 639 s each on 16 vCPUs (AMD EPYC)."]}